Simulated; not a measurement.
{"formula": "LiGaO2", "space_group": "Pna2_1", "property": "relaxed structure and ground state", "method": {"name": "revPBE", "program": "dft", "in_general": "The crystal is relaxed with density functional theory in a plane-wave PAW code, using revPBE, a GGA functional, with spin. DFT starts from a learned potential's guess (PET-MAD or PET-OMat) where that lies near the starting structure, and from the starting structure too where the guess goes far. A few collinear magnetic orders are tried wherever a moment survives, and the relaxation keeps the starting symmetry unless such an order lowers it. All this is at 0 K, for perfectly ordered crystals, without zero-point energy, spin–orbit coupling, a Hubbard U or long-range dispersion forces."}, "structure": {"cell": {"a": 5.507, "b": 6.511, "c": 5.14}, "sites": [["Li", "4a", 0.0829, 0.1246, 0], ["Ga", "4a", 0.08, 0.6261, -0.0045], ["O", "4a", 0.068, 0.6123, 0.6284], ["O", "4a", 0.0939, 0.1387, 0.6036]], "relaxed_in": "revPBE", "starting_structure": "a measured one from the Crystallography Open Database", "before_relaxation": {"space_group": "Pna2_1", "cell": {"a": 5.395, "b": 6.367, "c": 5.005}, "sites": [["Li", "4a", 0.082, 0.128, 0], ["Ga", "4a", 0.0823, 0.6263, 0.01], ["O", "4a", 0.0682, 0.6117, 0.6405], ["O", "4a", 0.0931, 0.1376, 0.6163]]}}, "values": {"volume_Å3_per_atom": 11.52, "density_g_per_cm3": 3.92, "formation_energy_eV_per_atom": -1.897, "band_gap_eV": 3.22, "least_direct_gap_eV": 3.22, "magnetic_order": "none"}, "measured": ["Measured at an unlisted temperature: a = 5.395 Å, b = 6.367 Å and c = 5.005 Å (Inorganic Materials (USSR) 37, 281, 2001; COD 1526802). The relaxed volume is 7.2% larger. In the measured cell, the relaxed fractional coordinates put every atom within 0.06 Å of its measured place."], "notes_on_the_results": {"notes": ["Relaxed LiGaO₂: space group Pna2_1, 16 atoms in the primitive cell, 11.52 Å³ per atom, 3.92 g/cm³", "Neighbours: Li has 4 O (1 at 2.02, 1 at 2.03 and 2 at 2.04 Å) [LiO₄ tetrahedron, angles 107 to 116°]. Ga has 4 O (2 at 1.88 and 2 at 1.89 Å) [GaO₄ tetrahedron]. O1 has 2 Ga at 1.88 and 1.89 Å and 2 Li at 2.02 and 2.03 Å. O2 has 2 Ga at 1.88 and 1.89 Å and 2 Li at 2.04 Å. The shortest Li–Ga distance is 3.15 Å, Li–Li 3.17 Å and Ga–Ga 3.17 Å.", "Formation energy: −1.897 eV per atom, from bcc Li (space group Im-3m), α-Ga (space group Cmce) and O₂ molecules.", "Magnetism: no moments survive from a start with parallel spins.", "Band gap (revPBE): 3.22 eV, direct, at Γ."]}, "run_times": {"this_calculation": ["revPBE single point, 2 runs (16 atoms): 11 s (54 k-points, spin-polarised) and 11 s (200 k-points) on 4 vCPUs (AMD EPYC).", "revPBE relaxation (16 atoms, 54 k-points, 7 steps): 60 s on 4 vCPUs (AMD EPYC).", "revPBE single point with band energies, 2 runs (16 atoms, 48 k-points): 5 s (bands at 4 k-points) and 17 s (bands at 93 k-points) on 4 vCPUs (AMD EPYC).", "Together these used 6.9 vCPU-minutes."]}}